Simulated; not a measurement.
{"material": "amorphous SiO₂/largely crystalline HfO₂ with an oxide layer of 50% Ca and 50% Ga", "family": "dipole layers between amorphous silica and largely crystalline hafnia", "design": {"dopant": "Ca", "codopant": "Ga", "share": 50}, "added_cations_1e14_per_cm2": {"Ca": 3.63, "Ga": 3.63}, "method": "Learned potentials made this structure. NEP89 quenched the two films, and PET-MAD relaxed them, and then, with every mass set to 25 u, melted the middle of the stack at 5000 K, held it at 3200 K for 4.5 ps, cooled it to 1400 K in 9 ps and then to 100 K, and relaxed it. r²SCAN at 500 eV (PAW, Γ point, dipole correction) then relaxed it for up to 12 steps, towards 0.12 eV/Å. Atoms tagged 0 stayed where the potentials put them, and those tagged 2 moved as one body. The undoped stacks' and crystalline oxides' values were calculated beforehand in the DFT code, with the same PAW files. A threshold shift is the vacuum step of a blank, which is the same stack with a layer of HfO₂, less this stack's.", "check_against_measurements": "This method missed its check: for six elements, differences between mean shifts were 0.32 V off, where 0.25 was allowed and predicting no change gives 0.44. That supports a large change's direction, and not its size. The other quantities are unchecked. No measured shift was compared for Ca. No measured shift was compared for Ga.", "limits": "There is no silicon channel, gate metal or fixed charge, and the layer was put at the interface by hand. The potentials have no explicit long-range electrostatics. PET-MAD's energies favour large dipoles more than r²SCAN's do, so it probably exaggerates differences between layers. The slab's free faces can set its gap. The melt's height is fixed by an assumed volume for each oxide, which the added thickness mostly repeats.", "note": "This is one small glass. Its step scatters from glass to glass by 0.6 to 1.2 V, depending on the layer, so only the mean of many is a prediction. A state's shares are as the DFT code divides it among the atoms, and another division would give other shares.", "zero_of_the_shifts": "The blank only adds HfO₂ to HfO₂, which should shift nothing, yet its vacuum step lies 0.26 ± 0.05 V from that of the stack with no layer, for an unknown cause. So the zero of these shifts is unsure by about that much, and those from the blank were mostly more negative than the measured ones.", "threshold_shift_of_all_cells_V": {"mean": -0.454, "standard_error": 0.081, "cells": 127, "mean_from_the_stack_with_no_layer": -0.193}, "r2SCAN": {"vacuum_step_hafnia_less_silica_eV": -0.661, "slab_gap_eV": 3.869, "highest_filled_state_shares": {"O": 0.94, "Si": 0.03, "Hf": 0.01, "Ca": 0.01, "Ga": 0.0}, "lowest_empty_state_shares": {"O": 0.57, "Si": 0.06, "Hf": 0.07, "Ca": 0.04, "Ga": 0.26}, "threshold_shift_V": -0.365, "largest_force_left_eV_per_angstrom": 0.828, "dopants": {"Ca": {"effective_coordination_number": 4.79, "oxygen_bond_angstrom": 2.318, "share_of_its_oxygens_on_Si": 0.3, "share_of_its_oxygens_on_Hf": 0.65}, "Ga": {"effective_coordination_number": 3.87, "oxygen_bond_angstrom": 1.855, "share_of_its_oxygens_on_Si": 0.27, "share_of_its_oxygens_on_Hf": 0.45}}, "Si_O_Si_bridges": 43, "oxygens_on_one_Si": 9, "O_O_bonds": 0}, "structure_from_the_learned_potentials": {"cell_angstrom": [10.5, 10.5, 29.0], "elements": "O Si O Si O O O O O O Si O Si O O O O Si O Si O O O Si O O Si O O O O Si Si Si O O Si O Si O O O O O O O Si Si Si O Si O Si Si O Si O O O O Si O Si Si O O O O O O Si O O Hf O O O O O O O Hf O O Hf O O Hf Hf Hf Hf O O O O O Hf O O O O O Hf O Hf Hf Hf O Hf O Hf Hf O O O Hf O Hf Hf O O O O Hf O O O O O O Hf O O Hf O O Hf O O Hf Hf O O O Ca O Ga Ga O O O Ca O O O Ca O Ga Ga Ca O O", "tags": "100011000101101101011011100110011111000111001110001001111000010000000100112112122211122211122211212112212121122112112112212212222112221121122211111111111111111111", "positions_angstrom": [[1.316, 2.755, 10.819], [8.499, 0.38, 6.636], [6.005, 5.307, 8.229], [9.253, 5.872, 7.171], [5.953, 1.292, 12.436], [7.002, 4.128, 10.169], [2.183, 1.842, 8.417], [8.112, 10.235, 8.08], [0.698, 2.908, 6.497], [6.3, 8.846, 9.399], [9.8, 2.844, 7.344], [7.398, 6.848, 10.803], [0.959, 1.728, 9.571], [5.594, 0.103, 7.61], [3.21, 3.968, 12.309], [8.628, 0.659, 11.531], [1.512, 9.627, 8.086], [6.233, 8.24, 10.89], [10.091, 1.973, 8.68], [9.092, 7.293, 10.05], [4.424, 3.696, 9.982], [7.318, 10.379, 5.624], [6.548, 0.867, 10.026], [4.076, 4.701, 11.175], [6.811, 9.359, 11.888], [7.854, 5.862, 6.339], [1.434, 7.113, 6.322], [10.321, 6.93, 13.697], [2.693, 8.452, 10.054], [1.994, 0.681, 6.057], [9.397, 4.352, 7.71], [0.547, 6.36, 12.404], [9.889, 10.121, 11.197], [1.648, 3.336, 12.313], [1.754, 5.579, 15.911], [4.759, 7.817, 11.441], [5.011, 2.874, 6.422], [5.503, 6.865, 6.121], [4.252, 7.87, 6.129], [9.223, 8.869, 10.265], [2.052, 7.12, 12.255], [0.551, 0.351, 10.304], [9.069, 6.907, 8.435], [4.816, 9.271, 5.413], [10.149, 6.499, 10.978], [3.312, 5.91, 10.436], [6.998, 5.148, 11.449], [2.5, 8.381, 8.478], [2.096, 2.129, 6.813], [8.59, 2.023, 6.614], [3.194, 7.369, 11.127], [5.71, 4.23, 5.84], [5.738, 3.947, 9.105], [2.947, 6.425, 16.598], [7.891, 4.763, 12.681], [7.009, 0.494, 11.567], [1.492, 2.656, 19.232], [1.685, 7.072, 7.942], [0.053, 6.23, 6.204], [9.991, 10.393, 6.33], [1.025, 9.971, 6.556], [5.429, 5.292, 11.855], [6.66, 10.376, 8.792], [6.28, 5.552, 6.628], [3.852, 8.416, 7.596], [5.303, 1.534, 5.54], [3.381, 3.003, 6.387], [5.571, 2.79, 7.966], [1.128, 8.597, 5.727], [1.772, 2.373, 13.598], [5.718, 0.02, 5.987], [2.946, 6.941, 5.636], [1.211, 5.489, 19.981], [8.227, 9.502, 17.832], [6.453, 9.225, 21.767], [8.463, 3.735, 16.081], [1.121, 7.928, 19.125], [6.45, 3.978, 21.768], [1.235, 0.169, 20.004], [8.203, 3.652, 23.579], [8.203, 8.903, 23.58], [4.701, 5.092, 22.062], [6.381, 5.453, 17.861], [10.013, 5.334, 17.875], [9.985, 1.397, 19.489], [9.951, 9.226, 21.764], [1.209, 1.21, 23.527], [8.201, 10.341, 22.054], [1.196, 3.83, 17.627], [2.915, 1.22, 19.442], [8.213, 3.965, 18.266], [9.955, 1.251, 21.572], [4.703, 1.21, 23.526], [2.949, 3.979, 21.769], [6.438, 2.927, 17.93], [10.073, 10.46, 18.091], [4.703, 10.34, 22.054], [4.667, 0.077, 19.879], [1.2, 3.65, 23.587], [8.562, 0.121, 15.988], [8.293, 7.852, 19.219], [6.452, 6.502, 21.577], [2.951, 7.756, 23.158], [9.91, 8.219, 16.783], [2.951, 2.503, 23.154], [4.729, 4.029, 18.273], [9.952, 2.505, 23.155], [4.537, 2.553, 19.548], [1.057, 9.276, 17.394], [1.197, 8.903, 23.581], [1.202, 5.09, 22.061], [9.995, 6.624, 19.431], [6.573, 0.16, 17.884], [2.954, 1.256, 21.566], [8.227, 0.065, 19.833], [2.832, 6.875, 19.586], [4.698, 3.65, 23.582], [6.427, 6.818, 19.408], [2.26, 1.287, 15.491], [9.955, 3.975, 21.768], [8.195, 1.213, 23.524], [4.16, 1.324, 14.93], [1.208, 6.462, 23.53], [1.2, 10.342, 22.053], [7.536, 2.24, 14.283], [2.956, 6.506, 21.574], [2.95, 9.23, 21.772], [9.951, 6.502, 21.577], [8.204, 6.462, 23.532], [1.235, 10.089, 15.519], [6.423, 1.409, 19.43], [6.45, 1.252, 21.568], [4.703, 8.9, 23.58], [6.453, 7.754, 23.159], [7.464, 6.023, 15.133], [8.194, 5.357, 19.864], [9.952, 7.758, 23.156], [4.792, 5.299, 19.942], [2.759, 7.967, 17.045], [6.45, 2.505, 23.152], [8.204, 5.092, 22.059], [4.702, 6.459, 23.536], [2.681, 0.32, 17.574], [0.977, 2.668, 16.086], [3.399, 4.171, 14.74], [5.513, 3.794, 14.455], [6.208, 6.547, 16.28], [8.49, 1.889, 15.769], [10.495, 9.575, 12.522], [4.642, 7.793, 19.357], [9.848, 2.789, 18.017], [9.794, 6.022, 15.645], [3.276, 3.294, 17.061], [0.802, 4.725, 12.557], [8.151, 2.574, 19.754], [9.883, 9.18, 14.49], [6.534, 8.047, 17.31], [7.313, 4.245, 14.434], [5.669, 1.963, 14.095], [4.69, 9.431, 17.753], [4.384, 6.189, 15.857], [3.055, 5.594, 18.049]]}, "structure_after_r2SCAN": {"cell_angstrom": [10.5, 10.5, 29.0], "elements": "O Si O Si O O O O O O Si O Si O O O O Si O Si O O O Si O O Si O O O O Si Si Si O O Si O Si O O O O O O O Si Si Si O Si O Si Si O Si O O O O Si O Si Si O O O O O O Si O O Hf O O O O O O O Hf O O Hf O O Hf Hf Hf Hf O O O O O Hf O O O O O Hf O Hf Hf Hf O Hf O Hf Hf O O O Hf O Hf Hf O O O O Hf O O O O O O Hf O O Hf O O Hf O O Hf Hf O O O Ca O Ga Ga O O O Ca O O O Ca O Ga Ga Ca O O", "tags": "100011000101101101011011100110011111000111001110001001111000010000000100112112122211122211122211212112212121122112112112212212222112221121122211111111111111111111", "positions_angstrom": [[1.313, 2.926, 10.67], [8.499, 0.38, 6.636], [6.005, 5.307, 8.229], [9.253, 5.872, 7.171], [6.056, 1.378, 12.382], [7.028, 4.132, 10.132], [2.183, 1.842, 8.417], [8.112, 10.235, 8.08], [0.698, 2.908, 6.497], [6.337, 8.85, 9.396], [9.8, 2.844, 7.344], [7.475, 6.883, 10.794], [0.968, 1.769, 9.555], [5.594, 0.103, 7.61], [3.214, 4.034, 12.303], [8.701, 0.705, 11.441], [1.512, 9.627, 8.086], [6.333, 8.269, 10.895], [10.091, 1.973, 8.68], [9.155, 7.347, 10.027], [4.464, 3.672, 10.027], [7.318, 10.379, 5.624], [6.578, 0.892, 10.001], [4.154, 4.716, 11.192], [6.892, 9.417, 11.861], [7.854, 5.862, 6.339], [1.434, 7.113, 6.322], [10.557, 7.072, 13.597], [2.792, 8.47, 10.029], [1.994, 0.681, 6.057], [9.397, 4.352, 7.71], [0.675, 6.448, 12.296], [9.957, 10.166, 11.207], [1.641, 3.442, 12.178], [2.54, 5.924, 15.697], [4.873, 7.828, 11.459], [5.011, 2.874, 6.422], [5.503, 6.865, 6.121], [4.252, 7.87, 6.129], [9.29, 8.916, 10.25], [2.196, 7.132, 12.172], [0.634, 0.408, 10.332], [9.069, 6.907, 8.435], [4.816, 9.271, 5.413], [10.267, 6.574, 10.897], [3.492, 5.937, 10.376], [7.086, 5.14, 11.413], [2.5, 8.381, 8.478], [2.096, 2.129, 6.813], [8.59, 2.023, 6.614], [3.341, 7.39, 11.075], [5.71, 4.23, 5.84], [5.738, 3.947, 9.105], [3.774, 6.74, 16.292], [8.095, 4.77, 12.537], [7.096, 0.548, 11.522], [1.998, 2.73, 19.308], [1.685, 7.072, 7.942], [0.053, 6.23, 6.204], [9.991, 10.393, 6.33], [1.025, 9.971, 6.556], [5.528, 5.232, 11.912], [6.66, 10.376, 8.792], [6.28, 5.552, 6.628], [3.852, 8.416, 7.596], [5.303, 1.534, 5.54], [3.381, 3.003, 6.387], [5.571, 2.79, 7.966], [1.128, 8.597, 5.727], [1.593, 2.32, 13.318], [5.718, 0.02, 5.987], [2.946, 6.941, 5.636], [2.058, 5.488, 19.414], [8.977, 9.598, 17.691], [7.246, 9.336, 21.419], [9.11, 3.644, 15.757], [1.936, 8.074, 19.104], [7.243, 4.089, 21.42], [2.032, 0.23, 19.566], [8.996, 3.763, 23.231], [8.996, 9.015, 23.232], [5.494, 5.204, 21.714], [7.141, 5.556, 17.55], [10.667, 5.443, 17.605], [10.741, 1.569, 19.2], [10.744, 9.337, 21.415], [2.002, 1.321, 23.179], [8.994, 10.452, 21.706], [1.883, 4.066, 17.816], [3.737, 1.58, 19.108], [8.936, 4.08, 17.97], [10.748, 1.363, 21.224], [5.496, 1.321, 23.178], [3.742, 4.09, 21.421], [7.164, 3.005, 17.614], [10.732, 10.723, 17.742], [5.496, 10.451, 21.706], [5.451, 0.27, 19.534], [1.993, 3.761, 23.239], [9.201, 0.09, 15.699], [9.004, 8.017, 19.123], [7.245, 6.614, 21.229], [3.744, 7.867, 22.81], [10.683, 8.197, 17.033], [3.744, 2.614, 22.806], [5.562, 4.128, 18.123], [10.745, 2.617, 22.807], [5.486, 2.745, 19.516], [1.917, 9.624, 17.563], [1.99, 9.014, 23.233], [1.995, 5.202, 21.713], [10.724, 6.91, 19.004], [7.345, 0.296, 17.564], [3.747, 1.367, 21.218], [8.971, 0.166, 19.549], [3.684, 6.97, 19.208], [5.491, 3.761, 23.234], [7.195, 6.943, 19.114], [2.431, 1.502, 14.994], [10.748, 4.086, 21.42], [8.988, 1.324, 23.176], [4.322, 1.759, 14.62], [2.001, 6.574, 23.182], [1.994, 10.453, 21.705], [7.848, 2.206, 14.074], [3.749, 6.617, 21.226], [3.743, 9.342, 21.424], [10.744, 6.613, 21.229], [8.997, 6.573, 23.184], [1.796, 10.212, 15.534], [7.18, 1.519, 19.14], [7.243, 1.364, 21.22], [5.496, 9.011, 23.232], [7.246, 7.865, 22.811], [8.165, 6.048, 14.966], [8.932, 5.479, 19.526], [10.745, 7.869, 22.808], [5.56, 5.459, 19.649], [3.488, 8.164, 17.05], [7.243, 2.616, 22.804], [8.997, 5.203, 21.711], [5.495, 6.57, 23.188], [3.524, 0.435, 17.454], [2.009, 3.122, 15.939], [3.864, 4.283, 14.756], [6.013, 3.928, 14.642], [6.891, 6.709, 16.027], [8.868, 1.804, 15.485], [10.592, 9.648, 12.526], [5.437, 7.953, 19.152], [10.65, 2.978, 17.729], [10.513, 5.949, 15.446], [3.871, 3.228, 17.614], [0.822, 4.816, 12.493], [8.904, 2.707, 19.438], [10.54, 9.139, 14.579], [7.343, 8.133, 17.126], [7.843, 4.29, 14.369], [6.003, 2.154, 13.997], [5.446, 9.595, 17.546], [5.12, 6.716, 15.392], [4.157, 5.787, 17.587]]}, "run_times": ["melt and quench of 2 cells with the learned potential PET-MAD, 64 runs (162 atoms): 1,924 to 5,153 s each on 4 vCPUs (AMD EPYC, Intel Xeon).", "r²SCAN relaxation, 127 runs (162 atoms): 104 to 951 s each on 16 vCPUs (AMD EPYC, Intel Xeon).", "HSE06 single point, 4 runs (162 atoms): 453 to 1,264 s each on 16 vCPUs (AMD EPYC, Intel Xeon)."]}